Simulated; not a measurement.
{"formula": "SrPtIrO6", "space_group": "P312", "property": "band gap", "method": {"name": "HSE06, without phonons or spin–orbit coupling", "program": "dft", "known_error": "In our one test on a magnet of a 4d or 5d metal HSE06's gap was about 2 eV wider than the measured one, and in 44 magnetic insulators of 3d metals it missed by 0.7 eV on average."}, "notes": ["Whether the gap is direct is judged in the zone of the magnetic cell, which is twice as large as the crystal's primitive cell and folds its bands.", "HSE06 with spin–orbit coupling isn't set up here for magnets.", "Spin–orbit coupling, which is left out, may change this gap.", "The remaining notes are on the crystal's structure and ground state.", "The magnetic orders were compared without spin–orbit coupling, which is strong on Ir, and can change which is lowest.", "r²SCAN can choose the wrong magnetic order, or give one to a crystal that really has none."], "caution": "Some of these results are doubtful; see the notes after them.", "values": {"band_gap_eV": 1.41, "gap_type": "indirect", "least_direct_gap_eV": 1.63, "band_gap_with_spin_orbit_eV": null}, "structure": {"cell": {"a": 5.242, "c": 5.329}, "sites": [["Sr", "1a", 0, 0, 0], ["Pt", "1d", "1/3", "2/3", 0.5], ["Ir", "1f", "2/3", "1/3", 0.5], ["O", "6l", 0.3734, 0.0083, 0.6988]], "relaxed_in": "r²SCAN", "starting_structure": "a calculated one from the Alexandria database"}, "ground_state": {"method": "r²SCAN", "program": "dft", "energy_above_hull_meV_per_atom": 0, "band_gap_eV": 0.5, "band_gap_with_spin_orbit_eV": 0.46, "magnetic_order": "antiferromagnetic"}, "notes_on_the_results": {"notes": ["HSE06 can hold up moments and open a false gap in a compound of a 4d or 5d metal that is really a metal, as many ruthenates and molybdates are."]}, "run_times": {"this_property": ["HSE06 single point with band energies (18 atoms, 32 k-points, bands at 2 k-points, spin-polarised): 77 s on 16 vCPUs (AMD EPYC)."]}}